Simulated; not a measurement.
{"formula": "K7US6", "space_group": "R3", "property": "effective masses", "method": {"name": "r²SCAN+rVV10 without spin–orbit coupling or phonons, as the bare bands' conductivity masses, averaged over each edge's carriers at 300 K", "program": "The DFT code and BoltzTraP2 26.3.1"}, "notes": ["A carrier's mass is the harmonic mean over directions.", "The distance to the next band is the least at one k-point, among the states within 0.1 eV of the edge.", "The masses are averaged over magnetic domains.", "The moments are held in their order, which a real crystal may have lost at 300 K. Another order, even of nearly the same energy, can halve or double a heavy mass.", "Values are capped at 50 mₑ. A heavier mass is only rough, and the interpolation's noise can make it far too light.", "In reality an actinide's 5f bands are much changed by spin–orbit coupling and by correlation, which are left out, so the figures for any edge that is made of them are only a rough guide.", "The remaining notes are on the crystal's structure and ground state.", "A partly filled 5f shell has several states in r²SCAN, and a calculation can end in one that is up to 0.1 eV per atom above the lowest, with another gap and another ranking of the magnetic orders.", "The ground state's moments on uranium are the spins alone, without the orbital moments that spin–orbit coupling brings. The real moments on uranium, and their order, may be quite different, or they may vanish.", "r²SCAN puts the filled 5f levels of uranium too high and the empty ones too low, so the real gap may be much wider than r²SCAN's.", "With spin–orbit coupling a gap in r²SCAN+rVV10 is usually too narrow, so it needn't be nearer the real one than the gap without.", "r²SCAN+rVV10 can choose the wrong magnetic order, or give one to a crystal that really has none."], "caution": "Some of these results are doubtful; see the notes after them.", "structure": {"cell": {"a": 8.683, "c": 19.547}, "sites": [["K", "3a", 0, 0, 0], ["K", "9b", 0.0043, 0.3956, 0.4452], ["K", "9b", 0.0218, 0.7539, 0.5791], ["U", "3a", 0, 0, 0.3432], ["S", "9b", 0.0025, 0.7429, 0.4162], ["S", "9b", 0.089, 0.3826, 0.9378]], "relaxed_in": "r²SCAN+rVV10", "starting_structure": "a calculated one from the Alexandria database"}, "values": {"electron_mass_mₑ": 8.0, "electron_masses_by_direction_mₑ": {"in the ab plane": 6.5, "along c": 15}, "electron_density_of_states_mass_mₑ": 5.5, "effective_density_of_conduction_states_at_300_K_per_cm3": 3.2e+20, "distance_to_the_next_conduction_band_of_its_spin_eV": 0.03, "hole_mass_mₑ": "over 50", "hole_masses_by_direction_mₑ": {"in the ab plane": "over 50", "along c": "over 50"}, "hole_density_of_states_mass_mₑ": 20, "effective_density_of_valence_states_at_300_K_per_cm3": 2.2e+21, "distance_to_the_next_valence_band_of_its_spin_eV": 0.37}, "ground_state": {"method": "r²SCAN+rVV10", "program": "dft", "energy_above_hull_meV_per_atom": 53, "magnetic_order": "antiferromagnetic", "kind_of_order_is_decided_in_this_method": false}, "notes_on_the_results": {"notes": ["Holes: 11000 mₑ in the ab plane and 5400 along c, with a harmonic mean of 8000. Their density-of-states mass, with all bands and valleys, is 19.8 mₑ. At the edge's own wavevector, the next band of its spin lies 0.37 eV lower. Among the states within 0.1 eV of the edge, that vertical distance is no smaller.", "The gap of these bands, 1.42 eV, is well under HSE06's, 2.60, so their edges may be other states than the real ones, or have other shapes.", "The magnetic cell is twice as large as the crystal's primitive cell. That folds the bands, so the next band can be the same one, brought from another wavevector.", "The remaining notes are on the crystal's structure and ground state.", "The magnetic order is undecided, since the lowest states are too close to rank with confidence. The spins lie 8.2 Å or more apart and hardly couple, so they would be paramagnetic at all but the lowest temperatures."], "on_the_method": {"known_error": "We have no test on magnets or on bands as narrow as its electrons' and holes', whose masses depend strongly on the functional, and whose real carriers often hop as small polarons."}}, "run_times": {"this_property": ["r²SCAN+rVV10 single point with band energies, 4 runs (28 atoms, 64 k-points, spin-polarised): from 2.6 min (bands at 37 k-points) to 9.0 min (bands at 320 k-points) on 16 vCPUs (Intel Xeon), summing to 26 min.", "BoltzTraP2, band interpolation and Boltzmann transport (28 atoms, 24 bands, 276 irreducible k-points): 6 s on 4 vCPUs (AMD EPYC).", "Together these used 6.9 vCPU-hours."]}}